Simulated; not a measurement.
{"title": "Diffusion of Ag through NbB₂, by Nb vacancies", "series": ["Ag in conducting borides, oxides and phosphides, on a metal's site", "Guests in NbB₂, on the Nb site"], "method": "Plane-wave PAW DFT in our DFT code, in a neutral periodic cell of the ideal crystal, of fixed size, at 0 K, with no zero-point energy or spin–orbit coupling. The learned potential PET-OMat-S 1.0 proposed starting structures, and gives none of the values. r²SCAN relaxed them with quicker settings: a 2×2×2 k-mesh, a smearing of 0.2 eV, coarser grids, larger cores for a host's late metals, and plane waves that fade out around 390 eV. r²SCAN's energies are single points at those structures, on a 6×6×5 mesh (interpolated from a coarser one) with that cutoff at 450 eV and a search for lower electronic and magnetic states, and are extrapolated from a smearing of 0.1 eV to none. PBEsol, RPBE and optB86b-vdW gave single points on the coarse mesh, with spin only where r²SCAN has moments and with those structures stretched to each one's own lattice, and take r²SCAN's correction for the mesh. ", "search": "The potential found 13 forms and tried 101 paths between them. r²SCAN then made 23 relaxations, screened the saddles that could matter by single points, and made 16 climbing-image elastic bands, from bent starts. No saddle's vibrations were calculated. The search allows one vacancy, within 5.6 Å of the guest, and at most one host atom on a wrong site, so it leaves out clusters of vacancies. This is diffusion through the perfect lattice, while in a real film grain boundaries are often much faster.", "definitions": "The migration barrier is the highest saddle of the lowest path found on which the guest can travel without end, over the defect's lowest form. The pair has to travel as a whole, so the vacancy must also get round the guest, or leave it and come back. A binding energy is positive where the two attract. The activation energies are the highest saddle over the lone guest on its site, with and without the cost of making the vacancy, and hold at low temperature while few guests are paired. But where a vacancy costs less than the binding energy, most guests on these sites are paired in equilibrium, so the one with equilibrium vacancies counts from the pair, and equals the migration barrier. Clusters aren't allowed for. A guest that prefers another sort of site has to pay that difference too. A removed host atom joins its own pure element (body-centred cubic Nb; α-rhombohedral B), so energies for different sites aren't for one equilibrium. A relaxation volume is by how much the defect would swell the crystal at a fixed shape (which the bulk modulus also assumes), and directions are on the conventional cell's three axes.", "known_errors": "Against measurements, the main method's activation energies with equilibrium vacancies, taken at a pure element's chemical potential or midway between the two and not at these records' narrower limits, were 51% off on average (2.25 eV, and at worst 101% too high, for Mo in MoSi₂) for 10 cases in TiC, ZrC, NbC, NiAl, MoSi₂, TiSi₂, CoSi₂ and TiN, and 9 were too high. That misses our mark for the values. The other functionals erred alike. The cell's size and the search's limits explain a part. The rest, which wasn't tested, is probably that real samples are off stoichiometry, and diffuse by clusters of defects or along boundaries. So diffusion in a real film may be many decades faster. The barrier wasn't checked apart from the other terms. In tests, a final mesh 1.6 times as dense moved 9 barriers by 0.01 eV on average (0.4% of their size, and 0.03 eV at most), and 21 vacancies' formation energies by 0.03 eV on average (1.4% of their size, and 0.13 eV at most). Cells of twice the size moved 14 barriers by 0.09 eV on average (3.0% of their size, and 0.39 eV at most), and 12 vacancies' formation energies by 0.07 eV on average (2.3% of their size, and 0.29 eV at most). VASP in our DFT code's place moved 7 barriers by 0.01 eV on average (0.3% of their size, and 0.02 eV at most), and 4 vacancies' formation energies by 0.01 eV on average (0.3% of their size, and 0.02 eV at most). The search can miss a lower path or form. Of 53 routes that a test searched again, twice as hard and with other potentials, 4 ended with a saddle or a resting form over 0.1 eV lower, and 2 with one that much higher, by up to 23% of the barrier. Binding energies are less sure in proportion. The denser mesh moved 7 of them by 0.03 eV on average (9% of their size, and 0.06 eV at most), and the larger cells moved 10 by 0.04 eV (10%, and 0.14 eV at most).", "doubts": ["Some of these results are doubtful; see the notes after them."], "host": {"name": "NbB₂", "structure": "AlB₂ type", "space_group": "P6/mmm (191)", "r²SCAN lattice constants, Å": [3.102, 3.102, 3.324], "r²SCAN bulk modulus, GPa": 297, "supercell": "192 sites, at least 12.41 Å from their images", "formation energy, eV per atom": {"r²SCAN": -0.75, "PBEsol": -0.79, "RPBE": -0.71, "optB86b-vdW": -0.74}, "r²SCAN mean Bader charges, e": {"Nb": 1.42, "B": -0.71}}, "values": {"migration barrier, eV": {"r²SCAN": 5.46, "PBEsol": 5.7, "RPBE": 5.32, "optB86b-vdW": 5.39}, "vacancy's formation energy, eV": {"against pure Nb": {"r²SCAN": 1.35, "PBEsol": 1.87, "RPBE": 1.36, "optB86b-vdW": 1.57}}, "binding energy of the lowest pair, eV": {"r²SCAN": 0.11, "PBEsol": 0.05, "RPBE": 0.06, "optB86b-vdW": 0.04}, "activation energy at a fixed concentration of vacancies, eV": {"r²SCAN": 5.35, "PBEsol": 5.64, "RPBE": 5.26, "optB86b-vdW": 5.35}, "r²SCAN binding energy of a pair 5.37 Å apart, eV": 0.05, "the path's highest hop that moves the guest": {"in which": "the guest moves 1.78 Å", "its top over the lowest pair, eV": {"r²SCAN": 0.33, "PBEsol": 0.42, "RPBE": 0.36, "optB86b-vdW": 0.36}}, "directions": "That barrier is for travel within the (0 0 1) plane or any equivalent. A vacancy that goes further than 5.6 Å from the guest wasn't tried, and might open more directions at that barrier.", "migration barrier in all three dimensions (an upper bound), eV": {"r²SCAN": 7.98, "PBEsol": 8.34, "RPBE": 7.69, "optB86b-vdW": 7.99}, "agreement": "r²SCAN, PBEsol, RPBE and optB86b-vdW put the migration barrier from 5.32 to 5.70 eV, a spread of 7% of r²SCAN's value."}, "rates": {"about": "Each is log₁₀ of a rate in s⁻¹, as ν exp(−E/kT) with that functional's energy. ν is 5.4 THz, the frequency in a sine-shaped well of the limiting hop's r²SCAN height, length and mass. That leaves out the entropy and the number of equivalent hops, which can add two or more decades, and an error of 0.1 eV is 0.75 decades at 400 °C.", "one pair's passages over the highest saddle": {"100 °C": {"r²SCAN": -61.1, "PBEsol": -64.2, "RPBE": -59.1, "optB86b-vdW": -60.1}, "400 °C": {"r²SCAN": -28.2, "PBEsol": -29.9, "RPBE": -27.1, "optB86b-vdW": -27.6}, "800 °C": {"r²SCAN": -12.9, "PBEsol": -14.0, "RPBE": -12.3, "optB86b-vdW": -12.6}}}, "the lowest form, in r²SCAN": {"form": "The guest is on a site of Nb, 0.66 Å from its centre. Empty site: Nb (2.4 Å from the guest).", "guest's nearest atoms' distances, Å": {"B": [2.19, 2.19, 2.2, 2.2, 2.53, 2.53, 2.54, 2.54], "Nb": [2.85]}, "guest's Bader charge, e": 0.24, "guest's Bader volume, Å³": 13.9, "guest's moment, μB": 0.0, "relaxation volume, Å³": -0.6, "atoms around the guest (x y z from it, Å)": "B 1.25 -0.35 -1.77; B 1.25 -0.35 1.77; B -0.34 -1.27 -1.76; B -0.34 -1.26 1.77; B 1.20 1.46 -1.68; B 1.20 1.46 1.68; B -1.88 -0.32 -1.68; B -1.88 -0.32 1.68; Nb 2.79 0.56 0.00; Nb -1.89 -2.14 0.00; B -0.34 2.34 -1.65; B -0.34 2.34 1.66; B -1.87 1.46 -1.66; B -1.87 1.46 1.66; B 2.74 -1.24 -1.63; B 2.74 -1.24 1.64; B -0.31 -3.00 -1.63; B -0.31 -3.00 1.64; Nb -0.34 0.58 -3.38; Nb -0.34 0.58 3.38; Nb 1.21 3.24 0.00; Nb -3.42 0.57 0.00"}, "the highest saddle, in r²SCAN": {"on a hop in which": "an atom of Nb moves 3.11 Å", "that atom's nearest atoms' distances, Å": {"B": [2.09, 2.09, 2.27, 2.28, 2.54, 2.54, 2.55, 2.55], "Ag": [2.65]}, "guest's nearest atoms' distances, Å": {"B": [2.23, 2.23, 2.36, 2.36, 2.36, 2.36, 2.67, 2.67, 2.67, 2.67], "Nb": [2.65, 2.78, 2.78]}, "guest's Bader charge, e": 0.1, "guest's Bader volume, Å³": 12.8, "guest's moment, μB": 0.03, "relaxation volume, Å³": 5.4, "atoms around the guest (x y z from it, Å)": "B 0.00 1.34 1.78; B 0.00 1.34 -1.78; B 1.55 0.40 1.74; B 1.55 0.40 -1.74; B -1.55 0.40 1.74; B -1.55 0.40 -1.74; Nb 0.00 -2.65 0.00; B 1.49 -1.45 -1.67; B -1.49 -1.45 -1.67; B 1.49 -1.45 1.67; B -1.50 -1.45 1.67; Nb 1.59 2.28 0.00; Nb -1.59 2.28 0.00; B 0.00 -2.28 2.06; Nb 3.02 -0.54 0.00; Nb -3.02 -0.54 0.00; B 0.00 -2.28 -2.06; Nb 0.00 -0.47 3.45; Nb 0.00 -0.47 -3.45"}, "path": {"about": "Energies here are r²SCAN's with the quicker settings, over form A, which is the lowest with the final ones. These hops can be repeated without end, and each round advances the guest by 1.55 Å along [1 0 0] on average.", "forms": {"A": {"energy, eV": 0.0, "form": "The guest is on a site of Nb, 0.66 Å from its centre. Empty site: Nb (2.4 Å from the guest)."}}, "hops": [{"from": "A", "to": "A", "in which": "an atom of Nb moves 3.11 Å", "top, eV": 5.44}, {"from": "A", "to": "A", "in which": "the guest moves 1.78 Å", "top, eV": 0.32}]}, "notes_on_the_results": {"doubts": ["In r²SCAN this ideal crystal would gain by forming vacancies at any chemical potentials, so a real one probably differs from it, and nothing is given for an equilibrium.", "A host atom's hop limits the path, and atoms can take wrong sites well under its top. Cycles with two host atoms on wrong sites weren't tried, so the barrier is an upper bound."]}, "run_times": ["r²SCAN relaxation of the perfect supercell, in our DFT code (192 atoms): 84 s on 16 vCPUs (AMD EPYC).", "r²SCAN single points at the full cutoff, on the fine mesh with a search for lower electronic states, and on the coarse mesh, in our DFT code, 6 runs (191 to 192 atoms): 807 to 2,385 s each on 16 vCPUs (AMD EPYC, Intel Xeon).", "single points in PBEsol, RPBE, optB86b-vdW, in our DFT code, 4 runs (191 to 192 atoms): 172 to 3,378 s each on 8 vCPUs (AMD EPYC, AMD EPYC 9755).", "relaxations of a reference crystal or molecule in each functional, in our DFT code, 8 runs (1 to 36 atoms): 4 to 37 s each on 8 vCPUs (AMD EPYC, Intel Xeon).", "a search for forms and paths with the learned potential PET-OMat-S 1.0, which only proposes structures (191 atoms): 3,146 s on 8 vCPUs (AMD EPYC).", "a stretch of the search for the lowest path, which is many r²SCAN relaxations and elastic bands, in our DFT code, 7 runs (191 atoms): 7 to 4,579 s each on 16 vCPUs (AMD EPYC, Intel Xeon).", "r²SCAN single points at the full cutoff, on the fine mesh with a search for lower electronic states, and on the coarse mesh, in our DFT code, 2 runs (191 to 192 atoms): 727 to 1,753 s each on 32 vCPUs (AMD EPYC 9755, Intel Xeon).", "single points in HSE06, in our DFT code (191 atoms): 123 s on one H100.", "a search for single sites' forms with the learned potential PET-OMat-S 1.0, which only proposes structures, 2 runs (191 to 192 atoms): 114 to 722 s each on 4 vCPUs (AMD EPYC).", "r²SCAN relaxations of one site, in our DFT code, 2 runs (191 to 192 atoms): 99 to 136 s each on 8 vCPUs (AMD EPYC)."]}